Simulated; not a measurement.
{"formula": "La6As2PSe3", "space_group": "C2/m", "property": "plasma frequency and Fermi velocity", "method": {"name": "r²SCAN+rVV10", "program": "The DFT code and BoltzTraP2 26.3.1", "known_error": "In our tests on 28 metals, its plasma frequencies missed the measured ones by 13% in the median and were mostly too high, most of all in the magnets Fe and FeSn, at 1.7 and 2.6 times the measured."}, "notes": ["BoltzTraP2 interpolated the bands from 10432 irreducible k-points. The sums over the Fermi surface are at 300 K, without spin–orbit coupling. The plasma frequency is Drude's, unscreened. All electrons are taken to have one mean free path λ, which isn't calculated. Correlations that make electrons heavier are left out."], "structure": {"cell": {"a": 18.852, "b": 4.309, "c": 8.658, "beta": 103.49}, "sites": [["La", "4i", 0.162, 0, 0.0859], ["La", "4i", 0.1682, 0, 0.5785], ["La", "4i", 0.4986, 0, 0.7612], ["As", "4i", 0.3335, 0, 0.6668], ["P", "2a", 0, 0, 0], ["Se", "2c", 0, 0, 0.5], ["Se", "4i", 0.3324, 0, 0.1665]], "relaxed_in": "r²SCAN+rVV10", "starting_structure": "a calculated one from the Alexandria database"}, "values": {"plasma_frequency_eV": 3.77, "rms_fermi_velocity_1e5_m_per_s": 6.26, "resistivity_times_mean_free_path_1e-16_ohm_m2": 22.5, "lowest_plasma_frequency_eV": 3.61, "highest_plasma_frequency_eV": 3.86, "resistivity_times_mean_free_path_along_best_axis_1e-16_ohm_m2": 21.3, "resistivity_times_mean_free_path_along_worst_axis_1e-16_ohm_m2": 24.0}, "ground_state": {"method": "r²SCAN+rVV10", "program": "dft", "energy_above_hull_meV_per_atom": 0, "magnetic_order": "none"}, "notes_on_the_results": {"notes": ["The plasma frequency is 3.86 eV at 6° from a, 3.85 along b and 3.61 at 6° from the normal to the ab plane, with a root mean square of 3.77. On their own k-mesh, these sums have 0.40 states per eV and atom at the Fermi level.", "The resistivity times λ is 21.3 × 10⁻¹⁶ Ω m² along a, 22.4 along b and 24.0 normal to the ab plane, with a harmonic mean of 22.5."]}, "run_times": {"this_property": ["r²SCAN+rVV10 single point with band energies, 19 runs (12 atoms, 135 k-points): from 13 s (bands at 69 k-points) to 99 s (bands at 1,491 k-points) on 16 vCPUs (AMD EPYC), summing to 20 min.", "BoltzTraP2, band interpolation and Boltzmann transport, 4 runs (12 atoms, 5 bands): from 4 s (69 irreducible k-points) to 9 s (1,171 irreducible k-points) on 4 vCPUs (AMD EPYC), summing to 24 s.", "BoltzTraP2, band interpolation and Boltzmann transport, 2 runs (12 atoms, 5 bands): 38 s (3,692 irreducible k-points) and 6.6 min (10,432 irreducible k-points) on 32 vCPUs (AMD EPYC).", "Together these used 9.1 vCPU-hours."]}}